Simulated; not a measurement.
{"formula": "BaAu2ZnSn", "space_group": "I-4m2", "property": "orbital make-up of the electronic states", "method": {"name": "r²SCAN, with Löwdin's projections of the states", "program": "our DFT code", "known_error": "In our tests on 61 crystals, our DFT code and VASP agreed within 0.05 eV on a centre and 1 point on a share nine times in ten, but another choice of orbitals often changes a share by 10 to 60% of itself, and typically moves a centre by 0.1 eV, or by 0.3 for an early metal's d and 0.7 for a metal's p."}, "notes": ["Our DFT code projects the states on free atoms' orbitals, made orthogonal by Löwdin's method, and our own script averages over energy, so counts and shares are approximate.", "A shell's centre is the mean energy of the middle 80% of its filled states, over all its element's atoms, and its marks are the means around their 10% and 90% points. Its count includes its share of the bonds, so a formally empty shell has one too.", "In our tests against measurement (in arXiv:1505.05245 and arXiv:2007.11150), r²SCAN put the d states of Zn and Cd 1.6 to 3.2 eV too high.", "Energies are from the Fermi level, and states are counted down to −12 eV, or −17 for Ba 5p, Zn 3d, Sn 5s and Sn 5p. A shell may have gaps between its marks, so its centre is a mean and needn't be a level. Weight in a distant band can pull a mark far out, and the centre too.", "Densities of states are of both spins, and are converged to about 5%, except beside narrow peaks and in dips. Those at the Fermi level are averaged over about 0.1 eV, so beside a steep edge they take in its tail.", "The rest of the states lies in shells that aren't named, such as most elements' outer s, or in no orbital, as between the atoms. Most metals' empty p shells aren't projected on, so their neighbours' counts and shares take in part of that weight.", "The empty d shell of Ba is projected on for the shares, and not for the counts.", "The d shell of Ba is wide enough to take in part of the neighbours' states, so its weight at the Fermi level can be too high.", "These states are calculated without spin–orbit coupling, which would split Au 5d, Ba 5p and Sn 5p."], "structure": {"cell": {"a": 4.654, "c": 11.39}, "sites": [["Ba", "2a", 0, 0, 0], ["Au", "4e", 0, 0, 0.3751], ["Zn", "2c", 0, 0.5, 0.25], ["Sn", "2d", 0, 0.5, 0.75]], "relaxed_in": "r²SCAN", "starting_structure": "a calculated one from the Alexandria database"}, "values": {"filled_shells": {"Ba 5p": {"electrons_per_atom": 6.0, "centre_eV": -13.73, "lower_mark_eV": -13.8, "upper_mark_eV": -13.4}, "Au 5d": {"electrons_per_atom": 9.7, "centre_eV": -4.77, "lower_mark_eV": -5.8, "upper_mark_eV": -3.6}, "Zn 3d": {"electrons_per_atom": 10.0, "centre_eV": -7.53, "lower_mark_eV": -7.6, "upper_mark_eV": -7.1}, "Sn 5s": {"electrons_per_atom": 1.7, "centre_eV": -7.38, "lower_mark_eV": -9.3, "upper_mark_eV": -2.2}, "Sn 5p": {"electrons_per_atom": 3.4, "centre_eV": -2.9, "lower_mark_eV": -6.4, "upper_mark_eV": -0.4}}, "states_at_the_fermi_level_per_eV_per_atom": 0.42, "mean_states_per_eV_per_atom_in_ranges_from_the_fermi_level": {"−1.5 to 0 eV": 0.45, "−0.3 to 0 eV": 0.44, "0 to 0.3 eV": 0.45, "0 to 1.5 eV": 0.41}, "shares_at_the_fermi_level_percent": {"Sn 5p": 30, "Ba 5d": 29, "Au 5d": 7, "Sn 5s": 2, "the rest": 31}, "states_at_the_fermi_level_per_eV_per_atom_of_its_element": {"Ba 5d": 0.61, "Au 5d": 0.079, "Zn 3d": 0.006, "Sn 5s": 0.041, "Sn 5p": 0.63}}, "ground_state": {"method": "r²SCAN", "program": "our DFT code", "energy_above_hull_meV_per_atom": 44, "magnetic_order": "none"}, "notes_on_the_results": {"notes": ["Within 1.5 eV of the Fermi level the density of states, per eV and atom and averaged over about 0.1 eV, is highest (0.50) at −1.40 eV. Within 1.5 eV of the Fermi level it is lowest (0.36) at the upper end of that range."]}, "run_times": {"this_property": ["Our DFT code, r²SCAN single point with density of states, 2 runs (5 atoms, 8×8×8 k-mesh, 15×15×15 k-mesh for the density of states): 64 s each on 4 vCPUs (AMD EPYC).", "Of these, the runs added for the analysis of the shells (methods run: r²SCAN) used 4.3 vCPU-minutes.", "Of these, the runs added for the analysis of the Fermi level (methods run: r²SCAN) used 4.3 vCPU-minutes.", "A calculation may also rest on runs that weren't added for it."]}}